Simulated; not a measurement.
{"formula": "La2SiO5", "space_group": "C2/c", "property": "point defect", "of": {"defect": "Cl on O's site", "site": ["O", "8f", 0.0167, 0.0891, 0.8947]}, "method": {"name": "HSE06 supercell at one k-point, with the atoms held where r²SCAN left them after a search in PBEsol, and corrected for its size", "program": "VASP 6.6.1, with our DFT code for the band gap and the permittivities, and pydefect 0.10.1 for the correction", "known_error": "Twenty donors' levels were 0.13 eV from measured ones on average, but the eight deeper than 0.1 eV were 0.3 off and the worst 1.2."}, "notes": ["Only the nearest neighbours are listed, so longer bonds may be left out.", "The remaining notes are on the crystal's structure and ground state.", "The gap in r²SCAN is typically 20 to 30% too narrow, by our tests."], "caution": "Some of these results are doubtful; see the notes after them.", "values": {"host_band_gap_eV": 6.28, "stable_charges": null, "transition_levels": [{"charges": "+1/0", "above_valence_band_eV": null, "below_conduction_band_eV": null}, {"charges": "0/-1", "above_valence_band_eV": null, "below_conduction_band_eV": null}]}, "structure": {"cell": {"a": 14.846, "b": 7.052, "c": 11.072, "beta": 121.6}, "sites": [["La", "8f", 0.0369, 0.2495, 0.4628], ["La", "8f", 0.1461, 0.1235, 0.8313], ["Si", "8f", 0.1787, 0.4153, 0.3126], ["O", "8f", 0.0167, 0.0891, 0.8947], ["O", "8f", 0.0964, 0.5143, 0.1589], ["O", "8f", 0.118, 0.2203, 0.3124], ["O", "8f", 0.1913, 0.4448, 0.9386], ["O", "8f", 0.2067, 0.13, 0.6649]], "relaxed_in": "r²SCAN", "starting_structure": "a calculated one from the Alexandria database"}, "ground_state": {"method": "r²SCAN", "program": "our DFT code", "energy_above_hull_meV_per_atom": 23, "magnetic_order": "none"}, "notes_on_the_results": {"notes": ["Charges from +1 to −1 were calculated, in a supercell of 96 atoms whose images lie 11.1 Å apart. There, at one mean-value k-point, away from Γ, VASP relaxed 13 defect structures with PBEsol, and then, with r²SCAN, the best at each charge that the defect held. A relaxation stops, often at its first step in the second functional, once it is predicted to gain under 4 meV more in the first or 8 meV in the second, and that gain is counted. One that runs out of steps may have up to 50 meV left. The size correction (after Kumagai and Oba) uses a static permittivity of 13 to 22 by axis. Of three sites it is on the one that is lowest at a charge of +1, by 1.45 and 1.76 eV in PBEsol. Its other charges were started only there, and on another site its levels may differ. Of the five sites that O has, only three were calculated.", "VASP then ran HSE06 on four of the defect's structures and on the perfect cell, with the atoms held. Those are the states that were stable in r²SCAN or might become so, and the hybrid hasn't tested any other charge. The valence-band top is the perfect cell's highest level, moved by r²SCAN's step from its k-point to the true top, and the gap of 6.3 eV is HSE06's by our DFT code.", "The study in r²SCAN has these doubts. At a charge of 0 the electron settles on La, whose empty 4f levels r²SCAN puts too low, so that charge's energy and levels aren't settled. The hybrid ran only on its structures, so a level beside a charge of 0 isn't settled here either.", "As the Fermi level rises through the gap, the defect's charge seems to go from +1 to 0, then −1. (+1/0) isn't settled: at a charge of 0, the study in r²SCAN, with self-interaction taken out, traps its electron, and the hybrid binds it less than that study does, and by under 0.6 eV if at all, on a structure from that study. Whatever that state's energy, the charges +1 and −1 cross 6.00 eV above the valence-band top and 0.28 eV below the conduction-band bottom, so the donor level is at least that deep. (0/−1) isn't settled: at a charge of 0, the study in r²SCAN, with self-interaction taken out, traps its electron, and the hybrid binds it less than that study does, and by under 0.6 eV if at all, on a structure from that study. The charge of −1 may not be stable at all, since the state at a charge of 0 may lie lower.", "Counting from the valence-band top, the study from r²SCAN's energies, in the same gap, has (+1/0) at 5.24 eV. That study's energy at a charge of 0 isn't plain r²SCAN's, whose self-interaction tends to spread a carrier. The trapped electron's energy is taken from its orbital, as calculated in the same structure without that carrier. Not all of that study's levels are settled.", "At a charge of +1, it has 4 La at 2.80 to 2.97 Å and 8 O at 2.99 to 3.41 Å, where O had 4 La at 2.38 to 2.47 Å and 5 O at 2.91 to 3.23 Å, and lies 0.7 Å off the site, and one La atom has moved 0.8 Å away from the defect's site. At a charge of −1, it has 5 La at 2.80 to 3.42 Å and 7 O at 2.89 to 3.40 Å, where O had 4 La at 2.38 to 2.47 Å and 4 O at 2.91 to 3.23 Å, and lies 1.2 Å off the site, and one O atom has moved 0.9 Å off its site.", "With self-interaction taken out, the study in r²SCAN traps an electron 1.04 eV from the conduction-band bottom, at a charge of 0. Methods can differ by half an eV or more on such a carrier, even on one structure.", "Much of the conduction-band bottom lies on La, whose 4f levels r²SCAN misplaces, so the defect's levels are less sure than usual.", "These further numbers aren't settled. A state at a charge of 0 isn't counted, since a carrier is bound less than in r²SCAN with its self-interaction taken out. If it is counted, then by HSE06's own states, at +1, 0 and −1, (+1/0) lies 0.40 eV below the conduction-band bottom, and (0/−1) lies 0.17 eV below the conduction-band bottom.", "No starting structure put a second electron into the first one's distortion, so a state with two may lie lower than any here, which would deepen its level or add one.", "HSE06 often makes so wide a gap too narrow, by a few tenths of an eV or, in the widest, by over 2 eV, so levels may lie further from one edge or both than is given, and one just inside the true gap may be missed.", "The remaining notes are on the crystal's structure and ground state.", "The crystal lies 23 meV per atom above another structure of this formula, one from the Materials Project in space group P2_1/c."]}, "run_times": {"this_property": ["Our DFT code, r²SCAN single point (32 atoms, 24 k-points): 18 s on 4 vCPUs (AMD EPYC).", "Our DFT code, HSE06 single point with band energies (32 atoms, 12 k-points, bands at 1 k-point): 3.1 min on 16 vCPUs (AMD EPYC).", "Our DFT code, r²SCAN single point with band energies (32 atoms, 45 k-points, bands at 4 k-points): 12 s on 16 vCPUs (AMD EPYC).", "Our DFT code, r²SCAN DFPT Γ-point phonons, permittivity and Born charges with their ground state (32 atoms, 24 k-points, further k-points of its own for the field's response): 1.7 min on 16 vCPUs (AMD EPYC).", "pydefect, finite-size charge corrections, 23 runs: 2 to 5 s each on 4 vCPUs, summing to 57 s.", "Its runs, timed or not, include those on the perfect crystal, and the semilocal search for the defect's structures."]}}